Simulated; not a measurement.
{"formula": "La3Sc2Ag3", "space_group": "Immm", "property": "Bader charges", "method": {"name": "r²SCAN, with Bader's analysis of the density", "program": "our DFT code", "known_error": "In our tests on over 100 crystals, our DFT code's and VASP's mean charges of an element differed by 0.01 e in the median, and by about 0.3 e at most, in perchlorates, where our DFT code's match a calculation with all the electrons."}, "notes": ["Sites are numbered by element in the order of the structure's list, and are given only where an element's atoms differ by 0.05 e or more.", "A Bader charge is not an oxidation state: in a salt it's usually smaller, and in an alloy it also counts how the atoms share the space.", "Our own script averages the atoms' charges, and gives any maximum of the density on a bond between two like atoms of a non-metal or metalloid to those atoms.", "Electrons between the atoms, as in an electride, count as an atom's unless the density has a maximum there."], "caution": "The crystal's structure or ground state is in some doubt; see the notes after the results.", "values": {"mean_charges_e": {"La": 1.07, "Sc": 0.66, "Ag": -1.51}, "charges_of_unlike_sites_e": {"La1": 1.23, "La2": 0.99, "Ag1": -1.25, "Ag2": -1.64}, "mean_basin_volumes_Å3": {"La": 26.5, "Sc": 20.9, "Ag": 31.5}}, "structure": {"cell": {"a": 3.583, "b": 5.459, "c": 22.048}, "sites": [["La", "2a", 0, 0, 0], ["La", "4j", 0.5, 0, 0.3751], ["Sc", "4i", 0, 0, 0.2349], ["Ag", "2c", 0.5, 0.5, 0], ["Ag", "4j", 0.5, 0, 0.1334]], "relaxed_in": "r²SCAN", "starting_structure": "a calculated one from the Alexandria database"}, "ground_state": {"method": "r²SCAN", "program": "our DFT code", "energy_above_hull_meV_per_atom": 47, "magnetic_order": "ferromagnetic", "kind_of_order_is_decided_in_this_method": false}, "notes_on_the_results": {"notes": ["The remaining notes are on the crystal's structure and ground state.", "The magnetic order is undecided, since the lowest states are too close to rank with confidence. DFT often gives a metal weak moments that the real one lacks, so this one's may not be real."]}, "run_times": {"this_property": ["Our DFT code, r²SCAN single point with Bader charges (8 atoms, 480 k-points, spin-polarised): 30 s on 16 vCPUs (AMD EPYC)."]}}